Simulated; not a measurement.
{"formula": "Tl2H2Te", "space_group": "R-3m", "property": "refractive index and optical absorption", "method": {"name": "r²SCAN+rVV10 by independent particles, moved to HSE06's gap, without excitons, local fields, phonons or spin–orbit coupling", "program": "dft", "known_error": "In our tests on 54 crystals with direct gaps over 1.2 eV, it missed the refractive index measured below the gap by 3% on average, while Abbe numbers were about a quarter too high, and absorption near the edge was often only half the measured."}, "notes": ["If p, d or f levels of Tl and Te form a band edge, spin–orbit coupling mixes them, which can brighten a weak or forbidden transition, though not one that parity forbids.", "The onsets share the error of HSE06's gap. In our tests on 56 compounds of Tl, Pb or Bi, HSE06 without spin–orbit coupling missed the measured gap by 0.5 eV on average, and was usually too wide.", "The remaining notes are on the crystal's structure and ground state.", "With spin–orbit coupling a gap in r²SCAN+rVV10 is usually too narrow, so it needn't be nearer the real one than the gap without."], "caution": "Some of these results are doubtful; see the notes after them.", "values": {"refractive_index_at_long_wavelengths": 3.26, "electronic_permittivity": 10.6, "refractive_index_at_589_nm": 3.85, "refractive_index_at_589_nm_by_polarisation": {"across c": 3.96, "along c": 3.72}, "birefringence_at_long_wavelengths": 0.068, "birefringence_at_589_nm": 0.24, "abbe_number": null, "onset_of_direct_absorption_at_1_per_μm_eV": 1.69, "onset_above_band_gap_eV": 1.08, "onset_of_direct_absorption_at_10_per_μm_eV": 1.8, "direct_absorption_at_589_nm_per_μm": 14, "efficiency_of_an_ideal_solar_cell_0.5_μm_thick_by_direct_absorption_percent": 6.6}, "structure": {"cell": {"a": 4.964, "c": 16.923}, "sites": [["Tl", "6c", 0, 0, 0.2384], ["H", "6c", 0, 0, 0.4778], ["Te", "3a", 0, 0, 0]], "relaxed_in": "r²SCAN+rVV10", "starting_structure": "a calculated one from the Alexandria database"}, "ground_state": {"method": "r²SCAN+rVV10", "program": "dft", "energy_above_hull_meV_per_atom": 50, "magnetic_order": "none"}, "notes_on_the_results": {"notes": ["Every transition is moved up by 0.20 eV, which makes the least direct gap 1.47 eV, as in HSE06. The band gap in HSE06 is 0.60 eV, and without phonons nothing is absorbed between the two.", "The transition across r²SCAN+rVV10's least direct gap, at Γ, is weak: its Kane energy 2|p|²/m is 0.07 eV, as a mean over polarisations (0.00 across c and 0.20 along c). The first transition at that point whose mean Kane energy is 1 eV or more lies 0.82 eV higher.", "The polarisations' onsets lie close together: their spread, from where one reaches 1 per μm to where all do, is 0.01 eV.", "Up to 8 eV, the mean ε₂, smoothed by 0.1 eV, has a peak of 21 at 3.3 eV.", "Light of 589 nm lies above the direct gap, so the index there is the real part of a complex one, which we haven't tested and which can change fast with the wavelength. The mean index rises by 0.3926 from 656 to 486 nm, for an Abbe number of 7.3, which doesn't count, since the crystal absorbs at or near those wavelengths.", "Sunlight (AM1.5G) offers 62.1 mA/cm² above the band gap of 0.60 eV, of which a film 500 nm thick on a mirror, with no reflection at its front, absorbs 23.3 by direct transitions. With only the radiative loss of a perfect absorber with that gap, a film's efficiency would be 6.6%. With so indirect a gap a real film also absorbs with a phonon's help, as silicon does, and could be far more efficient.", "Spin–orbit coupling, which is left out, narrows the least direct gap by 0.46 eV, and may move the onsets by as much. A solar cell's efficiency could be far from this one.", "The remaining notes are on the crystal's structure and ground state.", "The crystal's relaxation began in space group C2/m with 5 atoms in the primitive cell, and ended within 0.03 Å of the higher symmetry of space group R-3m.", "In r²SCAN+rVV10, a gap as narrow as this crystal's is often half the real one, or less."]}, "run_times": {"this_property": ["HSE06 single point with band energies (5 atoms, 144 k-points, bands at 6 k-points): 17 s on 16 vCPUs (Intel Xeon).", "r²SCAN+rVV10 single point with independent-particle optics (5 atoms, 288 k-points, 45 bands, k·p interpolation between the k-points): 53 s on 4 vCPUs (Intel Xeon).", "r²SCAN+rVV10 single point with independent-particle optics (5 atoms, 288 k-points, 1 k-point for the optics, 9 empty bands): 22 s on 4 vCPUs (Intel Xeon).", "Together these used 9.5 vCPU-minutes."]}}